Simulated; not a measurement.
{"property": "hyperfine couplings of a paramagnetic defect, as ESR and ENDOR would see them", "host": "hexagonal La₂O₃", "formula": "La2O3", "defect": "Ge on a site of La next to Si on a site of La", "symbol": "Ge_La–Si_La", "charge": -1, "spin_S": "1/2", "method": "Every coupling is calculated by DFT, and not measured, in the plane-wave PAW program VASP 6.6.1 (a patched build), with the tensors as in Szász, Hornos, Marsman and Gali (Phys. Rev. B 88, 075202). Each is under its method's name: the screened hybrid HSE06; DD-PBE0, an unscreened hybrid with a share of 1/ε∞ = 0.225 of exact exchange (with ε∞ from r²SCAN in our DFT code); the meta-GGA r²SCAN; or the GGA PBEsol. With less exact exchange a trapped carrier tends to spread further. The cell has 120 sites, on r²SCAN's lattice from our DFT code, with the Γ point alone, a cutoff of 400 eV and the PAW files Ge_d_GW, La_GW, O and Si_GW. The starting structure and the spin came from an earlier search over sites, shapes and spins, in r²SCAN and HSE06 in our DFT code. HSE06 relaxed it at that spin, aiming at forces under 0.05 eV/Å. Each method was then made self-consistent at that one structure and spin, from HSE06's orbitals. The contact term includes VASP's perturbative term for the core's polarisation at O, which VASP finds with a GGA's potential in every method. It leaves out the frozen core's polarisation at Ge, La and Si. No quadrupole coupling is given for La, as the field gradient there depends too much on the PAW file or on spin–orbit coupling. The calculation is scalar-relativistic, with no spin–orbit coupling, and so has no g shift and no orbital term. It has no vibrations either. Nuclear spins, moments and abundances are from EasySpin's table, after Stone (IAEA INDC(NDS)-0658 and 0650).", "lab_check": "For nuclei other than transition-metal guests' own, the method passed its check against 73 measured couplings of 45 centres: HSE06's median error in a coupling's size was 7%, with 65 within 30%. DD-PBE0's was 7%, r²SCAN's 10% and PBEsol's 19%. HSE06's median error in 16 measured quadrupole couplings' sizes was 8%, and 58 of 71 centres had the point group of their source's model. Signs weren't checked, and many of the measured values were read from abstracts or from others' tables. Another 8 measured centres have no finished calculation.", "known_error": "In tests in HSE06 on a few centres, the largest coupling of the atom with the most spin changed by up to 7% in a cell twice as large (5 centres, in SiC, AlN, Si₃N₄ and HfO₂), by up to 3% with a higher cutoff and finer grids (9 centres), and by under 1% when relaxed further (10). In the first two of those tests, weaker couplings changed by up to 11% and 6%. All of those were at the Γ point. For five more centres in smaller cells of InGaZnO₄, In₂O₃ and ZnO, three of them at a mean-value point, the higher cutoff and finer grids changed none by over 4%. In narrower gaps the spin reaches further, and the errors are larger: for Se⁺ in Si, in PBEsol, 512 sites on a mesh changed the nearest Si's coupling by about 20%, and a weaker one by over a factor of two. Each PAW file was tested on a few small radicals or free ions, against all-electron X2C in PySCF in the same functional, with the coupling's operator by our own code. Each isotope below has VASP's error in a for the worst test with s-like spin, and for the worst with pure p or d spin, whose a comes from polarisation alone, where there was such a test. Those errors are percentages of the all-electron HSE06 value, and a positive one lies on the side away from zero. With p or d spin, much of r²SCAN's and PBEsol's difference from HSE06 in a is this error in the core's treatment, so b and the atoms' spins compare the functionals more fairly. The field gradients weren't tested in that way. Quadrupole couplings of B, Zn, Ga, Ge and In may be somewhat off. Searching 61 defects again, with three times the random moves, found a lower state at 7 of their 183 stable charges (4%).", "definitions": "Couplings are for H = S·A·I, with the state's whole spin S, and include the sign of the isotope's magnetic moment. The isotropic part a is the contact term. The axial part b is half of the dipolar principal value of largest size, so an axial tensor has a + 2b along its axis and a − b across it. At g = 2, 28.0 MHz splits a line by 1 mT. Vzz is the electric field gradient's principal value of largest size, and η is |Vxx − Vyy|/|Vzz|. In the methods other than HSE06, b and Vzz are from the principal values whose axes lie nearest to HSE06's. An atom's spin is the net spin, in electrons, of all the space that is nearer to it than to any other atom, so a vacancy's is shared among its neighbours. The parts by angular momentum are those within its PAW sphere, which misses much of a diffuse orbital and can take in some of a neighbour's. Places are in Å from the defect's middle. They and the axes are in the Cartesian frame of the primitive cell below. A small v is a vacancy.", "notes": ["In the search this charge was never the lowest, at any Fermi level in the gap, so it would be seen only out of equilibrium, as after light or irradiation."], "structure_in_HSE06": {"in_words": "One Ge lies 0.75 Å from a 7-fold site of La, with 2 O at 1.91 to 1.95 Å. One Si lies between the sites, with 4 O at 1.62 to 1.68 Å and 1 La at 3.22 Å. A 7-fold site of La is empty, 4.10 Å from the Ge and 1.02 Å from the Si. Those two atoms are 4.25 Å apart.", "atoms_as_element_x_y_z_spin": ["Ge 2.74 0.37 0.02 0.52", "Si -1.44 -0.17 -0.51 0.00", "O -0.16 0.77 -0.19 0.02", "O -1.38 -1.78 -0.17 0.00", "O -2.88 0.58 -0.22 0.00", "O -1.38 -0.20 -2.19 0.00", "O 4.57 0.88 -0.16 0.06", "O 2.65 -0.22 -1.83 0.06", "O 2.70 2.35 2.13 0.02", "O -1.32 2.47 2.05 0.00", "O 0.68 -1.72 2.33 0.01", "O -3.65 -1.53 2.06 0.00", "O 2.65 -2.77 -0.26 0.02", "La -3.38 0.95 -2.82 0.00", "La 0.72 0.95 -2.66 0.04", "La -1.33 -2.50 -2.85 0.00", "La 4.62 0.94 -2.65 0.00", "La 4.52 3.24 0.46 0.03", "La 0.63 3.10 0.46 0.08", "O 4.99 -1.56 2.02 0.02", "O -1.29 -0.16 4.10 0.00", "La 0.70 0.83 3.36 0.00", "La 0.62 -3.37 0.47 0.00", "La -1.26 -2.46 3.48 0.00", "La -3.26 0.94 3.48 0.00"]}, "spin_on_all_atoms_by_element": {"HSE06": {"Ge": 0.52, "La": 0.17, "O": 0.31, "Si": 0.0}, "DD-PBE0": {"Ge": 0.51, "La": 0.17, "O": 0.31, "Si": 0.0}, "r²SCAN": {"Ge": 0.5, "La": 0.18, "O": 0.31, "Si": 0.0}, "PBEsol": {"Ge": 0.46, "La": 0.22, "O": 0.32, "Si": 0.0}}, "isotopes": {"⁷³Ge": {"I": "9/2", "γ/2π_MHz/T": -1.49, "Q_barn": -0.19, "natural_abundance_percent": 7.73, "tests_on_radicals": {"with s-like spin": {"all_electron_a_in_HSE06_MHz": -209, "VASP's_error_percent": {"HSE06": -3, "r²SCAN": -4, "PBEsol": 0}}, "with pure p spin": {"all_electron_a_in_HSE06_MHz": -60.2, "VASP's_error_percent": {"HSE06": -12, "r²SCAN": -18, "PBEsol": 1}}, "VASP's_error_in_b_in_HSE06_percent": -1}}, "²⁹Si": {"I": "1/2", "γ/2π_MHz/T": -8.465, "natural_abundance_percent": 4.6832, "tests_on_radicals": {"with s-like spin": {"all_electron_a_in_HSE06_MHz": -416, "VASP's_error_percent": {"HSE06": 1, "r²SCAN": -5, "PBEsol": 2}}, "with pure p spin": {"all_electron_a_in_HSE06_MHz": -145, "VASP's_error_percent": {"HSE06": 3, "r²SCAN": -15, "PBEsol": 8}}, "VASP's_error_in_b_in_HSE06_percent": -1}}, "¹³⁹La": {"I": "7/2", "γ/2π_MHz/T": 6.061, "Q_barn": 0.2, "natural_abundance_percent": 99.91, "tests_on_radicals": {"with pure d spin": "none", "with s-like spin": {"all_electron_a_in_HSE06_MHz": 2920, "VASP's_error_percent": {"HSE06": -8, "r²SCAN": -11, "PBEsol": -17}}, "VASP's_error_in_b_in_HSE06_percent": -2}}, "¹⁷O": {"I": "5/2", "γ/2π_MHz/T": -5.774, "Q_barn": -0.0256, "natural_abundance_percent": 0.038, "tests_on_radicals": {"with s-like spin": {"all_electron_a_in_HSE06_MHz": -275, "VASP's_error_percent": {"HSE06": 3, "r²SCAN": 15, "PBEsol": 6}}, "with pure p spin": {"all_electron_a_in_HSE06_MHz": -58.8, "VASP's_error_percent": {"HSE06": 5, "r²SCAN": 69, "PBEsol": 19}}, "VASP's_error_in_b_in_HSE06_percent": 2}}}, "about_the_shells": "No symmetry was imposed on the runs. The approximate point group has those of the crystal's operations that keep the nearby atoms within 0.07 Å (0.2 Å in a flexible network, if its bonds match), and the main spins and their couplings within 15%, in HSE06 or on a mesh if one was run. Spins and tensors are averaged over it, since the supercell and its k-point often have less symmetry than the defect. Where they split like nuclei by more than that, the group found is too low. A shell is the nuclei of one element that lie about as far from the defect's middle and whose principal values match within about 5% of the largest, by symmetry or by chance. Its values are their mean, and its place, neighbours and axis are those of one of them. Only the defect's own atoms, those with the most spin and the most strongly coupled are given, and none that lies nearly as close to the defect's image in the next cell. The values are for one frozen structure, whose spin can be gathered on fewer atoms than ESR finds. A real centre that hops or tunnels between like distortions shows their average, and one on another of the host's sites may differ.", "approximate_point_group": "C1", "shells": [{"nucleus": "⁷³Ge", "count": 1, "role": "the defect's own and the one with the most spin in HSE06", "place_Å": "2.74 0.37 0.02", "neighbours": "2 O at 1.91 to 1.95 Å", "spin_on_each_atom": {"HSE06": 0.518, "DD-PBE0": 0.513, "r²SCAN": 0.503, "PBEsol": 0.458}, "spin_in_its_sphere_in_HSE06": {"p": 0.236, "d": 0.004}, "isotropic_a_MHz": {"HSE06": 34.3, "DD-PBE0": 34.7, "r²SCAN": 27.8, "PBEsol": 21.3}, "axial_b_MHz": {"HSE06": -26.7, "DD-PBE0": -26.5, "r²SCAN": -27.0, "PBEsol": -23.6}, "principal_values_in_HSE06_MHz": [62.2, 59.8, -19.1], "axis_of_b_in_HSE06": "-0.24 0.89 -0.39", "quadrupole_coupling_eQVzz/h_MHz": {"HSE06": -50.0, "DD-PBE0": -49.4, "r²SCAN": -49.3, "PBEsol": -40.5}, "η_in_HSE06": 0.58}, {"nucleus": "²⁹Si", "count": 1, "role": "the defect's own", "place_Å": "-1.44 -0.17 -0.51", "from_the_nearest_atom_with_the_most_spin_Å": 4.25, "neighbours": "4 O at 1.62 to 1.68 Å and 1 La at 3.22 Å", "spin_on_each_atom": {"HSE06": 0.002, "DD-PBE0": 0.002, "r²SCAN": 0.002, "PBEsol": 0.002}, "spin_in_its_sphere_in_HSE06": {"s": 0.001, "p": 0.001}, "isotropic_a_MHz": {"HSE06": -5.59, "DD-PBE0": -5.68, "r²SCAN": -5.66, "PBEsol": -6.24}, "axial_b_MHz": {"HSE06": -0.31, "DD-PBE0": -0.32, "r²SCAN": -0.33, "PBEsol": -0.29}, "principal_values_in_HSE06_MHz": [-6.22, -5.34, -5.22], "axis_of_b_in_HSE06": "0.72 0.57 0.39"}, {"nucleus": "¹³⁹La", "count": 1, "place_Å": "0.63 3.10 0.46", "from_the_nearest_atom_with_the_most_spin_Å": 3.48, "neighbours": "7 O at 2.39 to 2.88 Å", "spin_on_each_atom": {"HSE06": 0.079, "DD-PBE0": 0.079, "r²SCAN": 0.081, "PBEsol": 0.085}, "spin_in_its_sphere_in_HSE06": {"s": 0.002, "p": 0.006, "d": 0.025, "f": 0.007}, "isotropic_a_MHz": {"HSE06": 63.5, "DD-PBE0": 62.7, "r²SCAN": 69.4, "PBEsol": 59.7}, "axial_b_MHz": {"HSE06": 12.6, "DD-PBE0": 12.8, "r²SCAN": 12.8, "PBEsol": 12.6}, "principal_values_in_HSE06_MHz": [88.7, 51.2, 50.5], "axis_of_b_in_HSE06": "0.71 -0.62 -0.35"}, {"nucleus": "¹⁷O", "count": 1, "place_Å": "4.57 0.88 -0.16", "from_the_nearest_atom_with_the_most_spin_Å": 1.91, "neighbours": "1 Ge at 1.91 Å and 3 La at 2.42 to 2.50 Å", "spin_on_each_atom": {"HSE06": 0.057, "DD-PBE0": 0.057, "r²SCAN": 0.059, "PBEsol": 0.057}, "spin_in_its_sphere_in_HSE06": {"s": 0.001, "p": 0.032}, "isotropic_a_MHz": {"HSE06": -4.52, "DD-PBE0": -4.17, "r²SCAN": -10.4, "PBEsol": -1.37}, "core's_part_of_a_in_HSE06_MHz": 5.73, "axial_b_MHz": {"HSE06": -7.63, "DD-PBE0": -7.67, "r²SCAN": -7.63, "PBEsol": -7.17}, "principal_values_in_HSE06_MHz": [-19.8, 3.27, 2.96], "axis_of_b_in_HSE06": "-0.40 0.81 -0.43", "quadrupole_coupling_eQVzz/h_MHz": {"HSE06": -3.06, "DD-PBE0": -3.04, "r²SCAN": -3.05, "PBEsol": -2.83}, "η_in_HSE06": 0.23}, {"nucleus": "¹⁷O", "count": 1, "place_Å": "2.65 -0.22 -1.83", "from_the_nearest_atom_with_the_most_spin_Å": 1.95, "neighbours": "1 Ge at 1.95 Å and 3 La at 2.40 to 2.43 Å", "spin_on_each_atom": {"HSE06": 0.059, "DD-PBE0": 0.06, "r²SCAN": 0.061, "PBEsol": 0.06}, "spin_in_its_sphere_in_HSE06": {"s": 0.001, "p": 0.032}, "isotropic_a_MHz": {"HSE06": -3.84, "DD-PBE0": -3.52, "r²SCAN": -9.39, "PBEsol": -0.93}, "core's_part_of_a_in_HSE06_MHz": 5.79, "axial_b_MHz": {"HSE06": -7.81, "DD-PBE0": -7.85, "r²SCAN": -8.06, "PBEsol": -7.46}, "principal_values_in_HSE06_MHz": [-19.5, 4.27, 3.66], "axis_of_b_in_HSE06": "-0.14 0.99 0.03", "quadrupole_coupling_eQVzz/h_MHz": {"HSE06": -3.1, "DD-PBE0": -3.08, "r²SCAN": -3.08, "PBEsol": -2.92}, "η_in_HSE06": 0.06}, {"nucleus": "¹⁷O", "count": 1, "place_Å": "2.65 -2.77 -0.26", "from_the_nearest_atom_with_the_most_spin_Å": 3.15, "neighbours": "3 La at 2.24 to 2.32 Å", "spin_on_each_atom": {"HSE06": 0.025, "DD-PBE0": 0.025, "r²SCAN": 0.025, "PBEsol": 0.024}, "spin_in_its_sphere_in_HSE06": {"s": 0.001, "p": 0.011}, "isotropic_a_MHz": {"HSE06": -12.5, "DD-PBE0": -12.3, "r²SCAN": -14.1, "PBEsol": -10.4}, "core's_part_of_a_in_HSE06_MHz": 1.62, "axial_b_MHz": {"HSE06": -2.22, "DD-PBE0": -2.23, "r²SCAN": -2.43, "PBEsol": -2.11}, "principal_values_in_HSE06_MHz": [-16.9, -10.3, -10.2], "axis_of_b_in_HSE06": "0.04 0.98 0.19", "quadrupole_coupling_eQVzz/h_MHz": {"HSE06": 1.04, "DD-PBE0": 1.06, "r²SCAN": 1.09, "PBEsol": 1.08}, "η_in_HSE06": 0.6}, {"nucleus": "¹³⁹La", "count": 1, "place_Å": "4.52 3.24 0.46", "from_the_nearest_atom_with_the_most_spin_Å": 3.41, "neighbours": "7 O at 2.36 to 2.80 Å", "spin_on_each_atom": {"HSE06": 0.028, "DD-PBE0": 0.029, "r²SCAN": 0.03, "PBEsol": 0.036}, "spin_in_its_sphere_in_HSE06": {"p": 0.001, "d": 0.01, "f": 0.004}, "isotropic_a_MHz": {"HSE06": -9.28, "DD-PBE0": -9.44, "r²SCAN": -8.21, "PBEsol": -5.21}, "axial_b_MHz": {"HSE06": 2.98, "DD-PBE0": 3.04, "r²SCAN": 3.23, "PBEsol": 3.32}, "principal_values_in_HSE06_MHz": [-12.9, -11.7, -3.32], "axis_of_b_in_HSE06": "0.98 0.16 0.14"}, {"nucleus": "¹³⁹La", "count": 1, "place_Å": "2.63 -2.50 -2.56", "from_the_nearest_atom_with_the_most_spin_Å": 3.86, "neighbours": "7 O at 2.32 to 2.75 Å", "spin_on_each_atom": {"HSE06": 0.004, "DD-PBE0": 0.004, "r²SCAN": 0.005, "PBEsol": 0.006}, "spin_in_its_sphere_in_HSE06": {"p": 0.001, "d": 0.003, "f": 0.001}, "isotropic_a_MHz": {"HSE06": 9.46, "DD-PBE0": 9.72, "r²SCAN": 12.6, "PBEsol": 12.0}, "axial_b_MHz": {"HSE06": 1.68, "DD-PBE0": 1.72, "r²SCAN": 1.78, "PBEsol": 1.99}, "principal_values_in_HSE06_MHz": [12.8, 7.9, 7.67], "axis_of_b_in_HSE06": "0.04 0.99 0.16"}], "agreement_between_methods": {"about": "Each is against HSE06. The overlap is 1 − Σ|s − s′|/Σ(|s| + |s′|) over all atoms, and is 1 where their spins are the same. The counts and the mean are over the shells above that have a principal value of 5 MHz or more in HSE06, and the mean is of the changes' sizes, in the principal value whose axis lies nearest to that of HSE06's largest. DD-PBE0 has nearly HSE06's share of exact exchange in this host, so their agreement is little test.", "DD-PBE0": {"overlap_of_the_atoms'_spins": 1.0, "shells_with_the_same_sign_of_a": "8 of 8", "same_strongest_shell": true, "mean_change_in_the_largest_principal_value_percent": 1}, "r²SCAN": {"overlap_of_the_atoms'_spins": 0.98, "shells_with_the_same_sign_of_a": "8 of 8", "same_strongest_shell": true, "mean_change_in_the_largest_principal_value_percent": 15}, "PBEsol": {"overlap_of_the_atoms'_spins": 0.94, "shells_with_the_same_sign_of_a": "8 of 8", "same_strongest_shell": true, "mean_change_in_the_largest_principal_value_percent": 18}}, "host_crystal": {"space_group": "P-3m1", "primitive_cell_Å": ["3.9352 0.0000 0.0000", "-1.9676 3.4080 0.0000", "0.0000 0.0000 6.1270"], "supercell_matrix": [[2, 4, 0], [2, -2, 0], [-1, -2, -2]], "nearest_image_Å": 13.6}, "run_times": ["a rough start in PBEsol or PBEsol+U, an HSE06 relaxation, and the couplings in HSE06 and then in the three other methods, in VASP (120 atoms): 12,277 s on 16 vCPUs (AMD EPYC)."]}